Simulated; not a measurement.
{"formula": "Tl3NbSe4", "space_group": "I-43m", "property": "effective masses", "method": {"name": "r²SCAN+rVV10 without spin–orbit coupling or phonons, as the bare bands' conductivity masses, averaged over each edge's carriers at 300 K", "program": "The DFT code and BoltzTraP2 26.3.1", "known_error": "Without spin–orbit coupling, masses in compounds of Tl, Pb, Bi, Po or At can be far off, and in our tests on two lead chalcogenides were about four times the measured ones or more."}, "notes": ["The distance to the next band is the least at one k-point, among the states within 0.1 eV of the edge.", "Spin–orbit coupling on its heavy atoms can change the masses markedly.", "The remaining notes are on the crystal's structure and ground state.", "The gap in r²SCAN+rVV10 is typically 20 to 30% too narrow, by our tests.", "With spin–orbit coupling a gap in r²SCAN+rVV10 is usually too narrow, so it needn't be nearer the real one than the gap without."], "caution": "Some of these results are doubtful; see the notes after them.", "values": {"electron_mass_mₑ": 1.6, "electron_density_of_states_mass_mₑ": 5.3, "effective_density_of_conduction_states_at_300_K_per_cm3": 3.1e+20, "conduction_bottom_at": "N", "distance_to_the_next_conduction_band_eV": 0.08, "hole_mass_mₑ": 0.72, "hole_density_of_states_mass_mₑ": 2.8, "effective_density_of_valence_states_at_300_K_per_cm3": 1.2e+20, "valence_top_at": "N", "distance_to_the_next_valence_band_eV": 0.33}, "structure": {"cell": {"a": 7.858}, "sites": [["Tl", "6b", 0, 0.5, 0.5], ["Nb", "2a", 0, 0, 0], ["Se", "8c", 0.1768, 0.1768, 0.1768]], "relaxed_in": "r²SCAN+rVV10", "starting_structure": "a calculated one from the Materials Project"}, "ground_state": {"method": "r²SCAN+rVV10", "program": "dft", "energy_above_hull_meV_per_atom": 0, "magnetic_order": "none"}, "notes_on_the_results": {"notes": ["With spin–orbit coupling the conduction bottom is at H, so the electrons' masses may differ from these."]}, "run_times": {"this_property": ["r²SCAN+rVV10 single point with band energies (8 atoms, 32 k-points, bands at 16 k-points): 11 s on 4 vCPUs (AMD EPYC).", "r²SCAN+rVV10 single point with band energies, 5 runs (8 atoms, 32 k-points): from 8 s (bands at 168 k-points) to 19 s (bands at 320 k-points) on 16 vCPUs (AMD EPYC), summing to 66 s.", "BoltzTraP2, band interpolation and Boltzmann transport (8 atoms, 8 bands, 481 irreducible k-points): 10 s on 4 vCPUs (AMD EPYC).", "Together these used 19 vCPU-minutes."]}}